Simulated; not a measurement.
{"series": "Selective deposition: a molecule's loss from a layer of SiMe₂(NMe₂)₂ [bis(dimethylamino)dimethylsilane] on amorphous HfO₂ with 6.7 OH per nm², by each co-reactant", "what_changes": "the co-reactant", "about": "These values are gathered from the members' own records, and the series may have further members that aren't given here. A pair of members is compared in the methods that have both. The methods disagree on it if two put it in opposite orders, each by more than any stated margin, and it's otherwise too close to tell if one is within that margin. Signs are counted likewise. A percentage is null where the mean size is within the margin. Agreement between methods doesn't show that they're right.", "quantities": [{"quantity": "the energy of the fastest reaction's top, from the reactants, in eV", "methods_and_checks": ["Each member is the first loss from one small, full layer, of a molecule from its better-held half (or of the nearest pairs, for a disulfide). A molecule's going back as it came is left out of the losses by heat. Which sorts were searched depends on what lies near those molecules, such as a proton of the face's, so a difference between members may be their packings' doing. A lower path, or another reaction altogether, may exist. Plane-wave PAW DFT on slabs in the DFT code. Learned potentials proposed the structures, r²SCAN+rVV10 converged them, and any other method is a single point on those. Energies have no zero-point terms. The fastest of the searched reactions is taken for each member, by transition-state theory at 250 °C and 10 Pa, so its sort can change along the series. No rate can exceed the gas's collisions with a site. A star marks what is bound to the surface, and an amorphous face is one small patch, whose sites may not be typical. A product can fall back until its by-product leaves, or until a further step uses it up, which is assumed to take a second. An H atom that splits off an arriving molecule on a metal is assumed not to return. This method's transition states missed our check against measurements: r²SCAN+rVV10 put 18 of 19, mostly of small molecules on silicon and metals, lower against the gas than experiments do, and was off by 0.38 eV on average (76% of their mean size, or 3.7 decades in a rate at 250 °C), and rev-vdW-DF2 by 0.30 eV (59%). A second check judged r²SCAN+rVV10's mean errors by pass marks that we fixed beforehand. Its measurements are mostly of small molecules, and its desorptions mostly of weakly bound ones, near 200 K. The 55 free-energy barriers to desorption from metals were 22% off, mostly too high, which passes, but is no better than guessing one value for all (rev-vdW-DF2 was 30% off, mostly too low, and misses). Without Au and Ag r²SCAN+rVV10's error is 32%, which would miss. The 31 on bare oxides and graphite were 18% off, which passes (rev-vdW-DF2 was 29% off, and misses). The 20 prefactors of desorption were 1.5 decades off, mostly too high, which only just passes, but is no better than guessing one value for all. The 16 free-energy barriers to a first reaction on metals were 26% off, mostly too low, which misses (rev-vdW-DF2 was 26% off, mostly too low, and misses). The 14 free-energy barriers to a layer's decomposition on metals were 51% off, mostly too high, which misses, and is no better than guessing one value for all (rev-vdW-DF2 was 50% off, and misses). The worst was four times too high, in a perfect layer that left its fragments no free site, and 3 more layers gave no value. The 10 chances that a precursor reacts at a collision were 4.2 decades off, too high in 8, which misses, and is no better than guessing one value for all (rev-vdW-DF2 was 4.0 decades off, too high in 8, and misses). About half of those references are our estimates from the dose that saturates a face, whereas the calculation is for its best site. The 12 chances that H₂ or CH₄ reacts at a collision with a metal were 1.6 decades off, too high in 12, which passes (rev-vdW-DF2 was 1.0 decades off, too high in 10, and passes). The 43 full layers' densities were 27% off, which misses. On metals the outcome was right for 42 of 43 molecules that react on heating, and 18 of 27 that leave whole, which misses. Another 5 of its slowest cases hadn't ended. No rate was checked for a precursor of Mo, Ru or Hf, on a native oxide, or for any precursor on a layer. These are calculated steps on ideal slabs, and no forecast of whether or where a film grows, even where the methods agree. A rule that we built on such steps called 22 of 50 published cases of selective deposition rightly (44%), where always saying “no selectivity” gets 25."], "members": [{"member": "H₂ [hydrogen]", "note": "C₄H₁₂NOSi* + H₂ → C₄H₁₃NOSi + H*. In r²SCAN+rVV10 its products lie 1.09 eV above that top, which can matter more to its rate.", "r²SCAN+rVV10": 1.4, "rev-vdW-DF2": 1.38, "optB88-vdW": 1.38, "HSE06-D3(BJ)": 1.29, "ωB97M-V": 1.42}, {"member": "H₂O [water]", "note": "C₄H₁₂NOSi* + H₂O → C₄H₁₃NOSi + OH*. In r²SCAN+rVV10 its products lie 1.07 eV above that top, which can matter more to its rate. ", "r²SCAN+rVV10": -0.08, "rev-vdW-DF2": -0.01, "optB88-vdW": -0.1, "HSE06-D3(BJ)": 0.02, "ωB97M-V": -0.02}], "agreement": {"margin": 0.03, "all methods": {"on_each_member's_sign": {"agree": 1, "disagree": 0, "too_close_to_tell": 1}, "on_each_pair's_order": {"agree": 1, "disagree": 0}}, "rev-vdW-DF2 against r²SCAN+rVV10": {"on_each_member's_sign": {"agree": 1, "disagree": 0, "too_close_to_tell": 1}, "on_each_pair's_order": {"agree": 1, "disagree": 0}, "mean_difference": 0.025, "mean_absolute_difference_as_percent_of_the_mean_size": 6.1, "mean_absolute_difference_in_changes_between_members_as_percent_of_their_mean_size": 6.1}, "optB88-vdW against r²SCAN+rVV10": {"on_each_member's_sign": {"agree": 2, "disagree": 0}, "on_each_pair's_order": {"agree": 1, "disagree": 0}, "mean_difference": -0.02, "mean_absolute_difference_as_percent_of_the_mean_size": 2.7, "mean_absolute_difference_in_changes_between_members_as_percent_of_their_mean_size": 0.0}, "HSE06-D3(BJ) against r²SCAN+rVV10": {"on_each_member's_sign": {"agree": 1, "disagree": 0, "too_close_to_tell": 1}, "on_each_pair's_order": {"agree": 1, "disagree": 0}, "mean_difference": -0.005, "mean_absolute_difference_as_percent_of_the_mean_size": 14.2, "mean_absolute_difference_in_changes_between_members_as_percent_of_their_mean_size": 14.2}, "ωB97M-V against r²SCAN+rVV10": {"on_each_member's_sign": {"agree": 1, "disagree": 0, "too_close_to_tell": 1}, "on_each_pair's_order": {"agree": 1, "disagree": 0}, "mean_difference": 0.04, "mean_absolute_difference_as_percent_of_the_mean_size": 5.4, "mean_absolute_difference_in_changes_between_members_as_percent_of_their_mean_size": 2.7}}}, {"quantity": "the fastest reaction's barrier from the bound molecule, in eV", "methods_and_checks": ["Each member is the first loss from one small, full layer, of a molecule from its better-held half (or of the nearest pairs, for a disulfide). A molecule's going back as it came is left out of the losses by heat. Which sorts were searched depends on what lies near those molecules, such as a proton of the face's, so a difference between members may be their packings' doing. A lower path, or another reaction altogether, may exist. Plane-wave PAW DFT on slabs in the DFT code. Learned potentials proposed the structures, r²SCAN+rVV10 converged them, and any other method is a single point on those. Energies have no zero-point terms. The fastest of the searched reactions is taken for each member, by transition-state theory at 250 °C and 10 Pa, so its sort can change along the series. No rate can exceed the gas's collisions with a site. A star marks what is bound to the surface, and an amorphous face is one small patch, whose sites may not be typical. A product can fall back until its by-product leaves, or until a further step uses it up, which is assumed to take a second. An H atom that splits off an arriving molecule on a metal is assumed not to return. This method's transition states missed our check against measurements: r²SCAN+rVV10 put 18 of 19, mostly of small molecules on silicon and metals, lower against the gas than experiments do, and was off by 0.38 eV on average (76% of their mean size, or 3.7 decades in a rate at 250 °C), and rev-vdW-DF2 by 0.30 eV (59%). A second check judged r²SCAN+rVV10's mean errors by pass marks that we fixed beforehand. Its measurements are mostly of small molecules, and its desorptions mostly of weakly bound ones, near 200 K. The 55 free-energy barriers to desorption from metals were 22% off, mostly too high, which passes, but is no better than guessing one value for all (rev-vdW-DF2 was 30% off, mostly too low, and misses). Without Au and Ag r²SCAN+rVV10's error is 32%, which would miss. The 31 on bare oxides and graphite were 18% off, which passes (rev-vdW-DF2 was 29% off, and misses). The 20 prefactors of desorption were 1.5 decades off, mostly too high, which only just passes, but is no better than guessing one value for all. The 16 free-energy barriers to a first reaction on metals were 26% off, mostly too low, which misses (rev-vdW-DF2 was 26% off, mostly too low, and misses). The 14 free-energy barriers to a layer's decomposition on metals were 51% off, mostly too high, which misses, and is no better than guessing one value for all (rev-vdW-DF2 was 50% off, and misses). The worst was four times too high, in a perfect layer that left its fragments no free site, and 3 more layers gave no value. The 10 chances that a precursor reacts at a collision were 4.2 decades off, too high in 8, which misses, and is no better than guessing one value for all (rev-vdW-DF2 was 4.0 decades off, too high in 8, and misses). About half of those references are our estimates from the dose that saturates a face, whereas the calculation is for its best site. The 12 chances that H₂ or CH₄ reacts at a collision with a metal were 1.6 decades off, too high in 12, which passes (rev-vdW-DF2 was 1.0 decades off, too high in 10, and passes). The 43 full layers' densities were 27% off, which misses. On metals the outcome was right for 42 of 43 molecules that react on heating, and 18 of 27 that leave whole, which misses. Another 5 of its slowest cases hadn't ended. No rate was checked for a precursor of Mo, Ru or Hf, on a native oxide, or for any precursor on a layer. These are calculated steps on ideal slabs, and no forecast of whether or where a film grows, even where the methods agree. A rule that we built on such steps called 22 of 50 published cases of selective deposition rightly (44%), where always saying “no selectivity” gets 25."], "members": [{"member": "H₂ [hydrogen]", "note": "C₄H₁₂NOSi* + H₂ → C₄H₁₃NOSi + H*. In r²SCAN+rVV10 its products lie 1.09 eV above that top, which can matter more to its rate.", "r²SCAN+rVV10": 1.45, "rev-vdW-DF2": 1.45, "optB88-vdW": 1.47, "HSE06-D3(BJ)": 1.38, "ωB97M-V": 1.49}, {"member": "H₂O [water]", "note": "C₄H₁₂NOSi* + H₂O → C₄H₁₃NOSi + OH*. In r²SCAN+rVV10 its products lie 1.07 eV above that top, which can matter more to its rate. ", "r²SCAN+rVV10": 0.54, "rev-vdW-DF2": 0.56, "optB88-vdW": 0.54, "HSE06-D3(BJ)": 0.62, "ωB97M-V": 0.56}], "agreement": {"margin": 0.03, "all methods": {"on_each_member's_sign": {"agree": 2, "disagree": 0}, "on_each_pair's_order": {"agree": 1, "disagree": 0}}, "rev-vdW-DF2 against r²SCAN+rVV10": {"on_each_member's_sign": {"agree": 2, "disagree": 0}, "on_each_pair's_order": {"agree": 1, "disagree": 0}, "mean_difference": 0.01, "mean_absolute_difference_as_percent_of_the_mean_size": 1.0, "mean_absolute_difference_in_changes_between_members_as_percent_of_their_mean_size": 2.2}, "optB88-vdW against r²SCAN+rVV10": {"on_each_member's_sign": {"agree": 2, "disagree": 0}, "on_each_pair's_order": {"agree": 1, "disagree": 0}, "mean_difference": 0.01, "mean_absolute_difference_as_percent_of_the_mean_size": 1.0, "mean_absolute_difference_in_changes_between_members_as_percent_of_their_mean_size": 2.2}, "HSE06-D3(BJ) against r²SCAN+rVV10": {"on_each_member's_sign": {"agree": 2, "disagree": 0}, "on_each_pair's_order": {"agree": 1, "disagree": 0}, "mean_difference": 0.005, "mean_absolute_difference_as_percent_of_the_mean_size": 7.5, "mean_absolute_difference_in_changes_between_members_as_percent_of_their_mean_size": 16.5}, "ωB97M-V against r²SCAN+rVV10": {"on_each_member's_sign": {"agree": 2, "disagree": 0}, "on_each_pair's_order": {"agree": 1, "disagree": 0}, "mean_difference": 0.03, "mean_absolute_difference_as_percent_of_the_mean_size": 3.0, "mean_absolute_difference_in_changes_between_members_as_percent_of_their_mean_size": 2.2}}}, {"quantity": "the fastest reaction's effective free-energy barrier G at 250 °C and 10 Pa, in eV, such that its rate for a site is (kT/h) exp(−G/kT)", "methods_and_checks": ["Each member is the first loss from one small, full layer, of a molecule from its better-held half (or of the nearest pairs, for a disulfide). A molecule's going back as it came is left out of the losses by heat. Which sorts were searched depends on what lies near those molecules, such as a proton of the face's, so a difference between members may be their packings' doing. A lower path, or another reaction altogether, may exist. Plane-wave PAW DFT on slabs in the DFT code. Learned potentials proposed the structures, r²SCAN+rVV10 converged them, and any other method is a single point on those. Energies have no zero-point terms. The fastest of the searched reactions is taken for each member, by transition-state theory at 250 °C and 10 Pa, so its sort can change along the series. No rate can exceed the gas's collisions with a site. A star marks what is bound to the surface, and an amorphous face is one small patch, whose sites may not be typical. A product can fall back until its by-product leaves, or until a further step uses it up, which is assumed to take a second. An H atom that splits off an arriving molecule on a metal is assumed not to return. This method's transition states missed our check against measurements: r²SCAN+rVV10 put 18 of 19, mostly of small molecules on silicon and metals, lower against the gas than experiments do, and was off by 0.38 eV on average (76% of their mean size, or 3.7 decades in a rate at 250 °C), and rev-vdW-DF2 by 0.30 eV (59%). A second check judged r²SCAN+rVV10's mean errors by pass marks that we fixed beforehand. Its measurements are mostly of small molecules, and its desorptions mostly of weakly bound ones, near 200 K. The 55 free-energy barriers to desorption from metals were 22% off, mostly too high, which passes, but is no better than guessing one value for all (rev-vdW-DF2 was 30% off, mostly too low, and misses). Without Au and Ag r²SCAN+rVV10's error is 32%, which would miss. The 31 on bare oxides and graphite were 18% off, which passes (rev-vdW-DF2 was 29% off, and misses). The 20 prefactors of desorption were 1.5 decades off, mostly too high, which only just passes, but is no better than guessing one value for all. The 16 free-energy barriers to a first reaction on metals were 26% off, mostly too low, which misses (rev-vdW-DF2 was 26% off, mostly too low, and misses). The 14 free-energy barriers to a layer's decomposition on metals were 51% off, mostly too high, which misses, and is no better than guessing one value for all (rev-vdW-DF2 was 50% off, and misses). The worst was four times too high, in a perfect layer that left its fragments no free site, and 3 more layers gave no value. The 10 chances that a precursor reacts at a collision were 4.2 decades off, too high in 8, which misses, and is no better than guessing one value for all (rev-vdW-DF2 was 4.0 decades off, too high in 8, and misses). About half of those references are our estimates from the dose that saturates a face, whereas the calculation is for its best site. The 12 chances that H₂ or CH₄ reacts at a collision with a metal were 1.6 decades off, too high in 12, which passes (rev-vdW-DF2 was 1.0 decades off, too high in 10, and passes). The 43 full layers' densities were 27% off, which misses. On metals the outcome was right for 42 of 43 molecules that react on heating, and 18 of 27 that leave whole, which misses. Another 5 of its slowest cases hadn't ended. No rate was checked for a precursor of Mo, Ru or Hf, on a native oxide, or for any precursor on a layer. These are calculated steps on ideal slabs, and no forecast of whether or where a film grows, even where the methods agree. A rule that we built on such steps called 22 of 50 published cases of selective deposition rightly (44%), where always saying “no selectivity” gets 25."], "members": [{"member": "H₂ [hydrogen]", "note": "C₄H₁₂NOSi* + H₂ → C₄H₁₃NOSi + H*. In r²SCAN+rVV10 its products lie 1.09 eV above that top, which can matter more to its rate. In r²SCAN+rVV10 that rate is 10^-15.7 s⁻¹.", "r²SCAN+rVV10": 2.99, "rev-vdW-DF2": 2.88, "optB88-vdW": 3.14, "HSE06-D3(BJ)": 2.95, "ωB97M-V": 2.89}, {"member": "H₂O [water]", "note": "C₄H₁₂NOSi* + H₂O → C₄H₁₃NOSi + OH*. In r²SCAN+rVV10 its products lie 1.07 eV above that top, which can matter more to its rate. In r²SCAN+rVV10 that rate is 10^-1.9 s⁻¹. ", "r²SCAN+rVV10": 1.55, "rev-vdW-DF2": 1.5, "optB88-vdW": 1.69, "HSE06-D3(BJ)": 1.7, "ωB97M-V": 1.57}], "agreement": {"margin": 0.05, "all methods": {"on_each_member's_sign": {"agree": 2, "disagree": 0}, "on_each_pair's_order": {"agree": 1, "disagree": 0}}, "rev-vdW-DF2 against r²SCAN+rVV10": {"on_each_member's_sign": {"agree": 2, "disagree": 0}, "on_each_pair's_order": {"agree": 1, "disagree": 0}, "mean_difference": -0.08, "mean_absolute_difference_as_percent_of_the_mean_size": 3.5, "mean_absolute_difference_in_changes_between_members_as_percent_of_their_mean_size": 4.2}, "optB88-vdW against r²SCAN+rVV10": {"on_each_member's_sign": {"agree": 2, "disagree": 0}, "on_each_pair's_order": {"agree": 1, "disagree": 0}, "mean_difference": 0.145, "mean_absolute_difference_as_percent_of_the_mean_size": 6.4, "mean_absolute_difference_in_changes_between_members_as_percent_of_their_mean_size": 0.7}, "HSE06-D3(BJ) against r²SCAN+rVV10": {"on_each_member's_sign": {"agree": 2, "disagree": 0}, "on_each_pair's_order": {"agree": 1, "disagree": 0}, "mean_difference": 0.055, "mean_absolute_difference_as_percent_of_the_mean_size": 4.2, "mean_absolute_difference_in_changes_between_members_as_percent_of_their_mean_size": 13.2}, "ωB97M-V against r²SCAN+rVV10": {"on_each_member's_sign": {"agree": 2, "disagree": 0}, "on_each_pair's_order": {"agree": 1, "disagree": 0}, "mean_difference": -0.04, "mean_absolute_difference_as_percent_of_the_mean_size": 2.6, "mean_absolute_difference_in_changes_between_members_as_percent_of_their_mean_size": 8.3}}}]}